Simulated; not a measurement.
{"formula": "Ti", "space_group": "P6_3/mmc", "property": "sound speeds, the Debye temperature, and rough estimates of the thermal conductivity", "method": {"name": "Christoffel's equation for sound, starting from the crystal as relaxed in LAK", "program": "VASP 6.6.1", "run_in": "LAK", "by_quantity": ["Debye temperature, longitudinal speed of sound, transverse speed of sound: LAK, from the elastic constants"], "in_general": "The elastic constants, from strained cells in the ground state's own method, give the speeds and the Debye temperature. Cahill's model gives the conductivity of a glass, and Slack's formula a rough one for the crystal, with no scattering calculated and the anharmonicity guessed from Poisson's ratio. In our test on 51 measured crystals, with r²SCAN's elastic constants, Slack's was typically off by a factor of 2.6, either way. The ground state's own program gives the stresses. Our own scripts fit the elastic constants to them, and apply the published formulas."}, "values": {"longitudinal_sound_speed_of_a_polycrystal_in_km/s": 6.68, "shear_sound_speed_of_a_polycrystal_in_km/s": 3.67, "Debye_mean_of_the_sound_speeds_in_km/s": 4.09, "highest_sound_speed_in_any_direction_in_km/s": 6.96, "lowest_sound_speed_in_any_direction_in_km/s": 3.44, "acoustic_impedance_of_a_polycrystal_in_MRayl": 29.4, "Debye_temperature_from_the_elastic_constants_in_K": 464, "least_lattice_thermal_conductivity_at_300_K_by_Cahill's_model_in_W/(m_K)": 0.97, "lattice_thermal_conductivity_at_300_K_by_Slack's_formula_in_W/(m_K)": null}, "structure": {"cell": {"a": 2.975, "c": 4.71}, "sites": [["Ti", "2c", "1/3", "2/3", 0.25]], "relaxed_in": "LAK", "starting_structure": "a measured one from the Crystallography Open Database"}, "notes_on_the_results": {"notes": ["Sound, from the elastic constants by VASP's LAK: in a polycrystal 6.68 km/s lengthwise and 3.67 in shear, from a bulk modulus of 117 GPa, a shear modulus of 59.4 GPa and a density of 4.40 g/cm³. Its acoustic impedance is 29.4 MRayl.", "The three waves' speeds in km/s are 6.64, 3.73 and 3.44 along a; 6.96, 3.73 and 3.73 along c. Over all directions they range from 3.44 to 6.96.", "Debye temperature: 464 K, from a mean speed of 4.09 km/s, which is over the single crystal's directions and weights the slowest waves most.", "Cahill's model gives 0.97 W/(m K) at 300 K for the conductivity that its lattice would have as a glass, which is roughly the least that it could have.", "In LAK it is a metal, whose electrons carry and scatter heat, so Slack's estimate is left out."]}, "run_times": {"this_calculation": ["The learned potential PET-OMat, finite-difference Hessian to precondition DFT's relaxation, 4 runs (2 atoms): 1 to 8 s each on 4 vCPUs (Intel Xeon), summing to 18 s.", "VASP, LAK relaxation in a fixed cell for the elastic constants, 2 runs (2 atoms, 12,393 k-points, 1 step): 56 to 82 s each on 16 vCPUs.", "VASP, LAK relaxation in a fixed cell for the elastic constants, 2 runs (2 atoms, 12,393 k-points): 11 min (4 steps) and 15 min (3 steps) on 32 vCPUs (AMD EPYC).", "Together these used 14 vCPU-hours."]}}